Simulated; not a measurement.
{"formula": "Cs3K2TlBr6", "space_group": "C2/m", "property": "relaxed structure and formation energy", "method": {"name": "r²SCAN+rVV10", "program": "our DFT code"}, "notes": ["A learned potential took the relaxation's first steps, and DFT finished it. No distortion of lower symmetry was looked for, except any that an order of spins or orbitals brings, so the crystal may be unstable against one.", "The values with spin–orbit coupling rest on a further run, with no atom moved. All the others leave it out. In our tests on six compounds, our DFT code and VASP differed by 0.01 eV per atom on average in the coupling's effect on the formation energy.", "The hull is built from a list of measured and predicted phases of these elements, in the same method. Most of those were relaxed by a learned potential and then loosely by DFT, which in a few left the potential's cell as it was.", "Without spin–orbit coupling, which lowers free atoms of Tl, Pb, Bi and Po, the cohesive energy is too high.", "A label such as Cs1 counts that element's sites, in the structure's order.", "The formation energy is relative to bcc Cs, bcc K, hcp Tl and solid Br₂.", "Our list of phases has no other structure of this formula, so none was compared.", "Without spin–orbit coupling, the gap in r²SCAN+rVV10 of a halide of Tl or Pb is typically about 10% too narrow.", "With spin–orbit coupling a gap in r²SCAN+rVV10 is usually too narrow, so it needn't be nearer the real one than the gap without."], "structure": {"cell": {"a": 21.264, "b": 4.837, "c": 9.795, "beta": 103.92}, "sites": [["Cs", "2a", 0, 0, 0], ["Cs", "4i", 0.3352, 0, 0.6645], ["K", "4i", 0.3324, 0, 0.1643], ["Tl", "2c", 0, 0, 0.5], ["Br", "4i", 0.1622, 0, 0.6027], ["Br", "4i", 0.1726, 0, 0.0698], ["Br", "4i", 0.4921, 0, 0.2618]], "relaxed_in": "r²SCAN+rVV10", "before_relaxation": {"source": "a calculated one from the Alexandria database", "space_group": "C2/m", "cell": {"a": 21.722, "b": 4.973, "c": 9.976, "beta": 103.55}, "sites": [["Cs", "2a", 0, 0, 0], ["Cs", "4i", 0.3343, 0, 0.6664], ["K", "4i", 0.3329, 0, 0.1666], ["Tl", "2c", 0, 0, 0.5], ["Br", "4i", 0.1623, 0, 0.5979], ["Br", "4i", 0.172, 0, 0.0697], ["Br", "4i", 0.4937, 0, 0.2615]]}}, "values": {"formation_energy_eV_per_atom": -1.813, "energy_above_hull_meV_per_atom": 36, "cohesive_energy_eV_per_atom": 3.1, "band_gap_eV": 4.08, "gap_is_direct": false, "least_direct_gap_eV": 4.17, "density_g_per_cm3": 3.94, "volume_Å3_per_atom": 40.75, "magnetic_order": "none", "formation_energy_with_spin_orbit_eV_per_atom": -1.797, "band_gap_with_spin_orbit_eV": 3.81, "least_direct_gap_with_spin_orbit_eV": 3.89, "dimensions_of_bonding": 3, "is_polar": false, "nearest_neighbours_Å": {"K–Br": 3.3, "Tl–Br": 3.34, "Cs–Br": 3.56}, "neighbours": {"Cs1 and Cs2": "6 Br at 3.56 to 3.59 Å [CsBr₆ octahedron, angles 84 to 95°]", "K": "6 Br (2 at 3.30, 2 at 3.31 and 2 at 3.32 Å) [KBr₆ octahedron, angles 86 to 94°]", "Tl": "6 Br (4 at 3.34 and 2 at 3.35 Å) [TlBr₆ octahedron, angles 85 to 95°]", "Br1": "2 K at 3.31 Å, 1 Tl at 3.35 Å and 3 Cs (2 at 3.57 and 1 at 3.58 Å)", "Br2": "3 K (1 at 3.30 and 2 at 3.32 Å) and 3 Cs (1 at 3.57 and 2 at 3.59 Å)", "Br3": "1 K at 3.30 Å, 2 Tl at 3.34 Å and 3 Cs (2 at 3.56 and 1 at 3.57 Å)"}, "lowest_mixture_of_other_formulas": [{"formula": "CsBr", "space_group": "Pm-3m", "share_of_atoms": 0.5, "formation_energy_eV_per_atom": -2.06, "structure_is_from": "the Materials Project"}, {"formula": "KBr", "space_group": "Fm-3m", "share_of_atoms": 0.333, "formation_energy_eV_per_atom": -1.979, "structure_is_from": "the Materials Project"}, {"formula": "TlBr", "space_group": "Pm-3m", "share_of_atoms": 0.167, "formation_energy_eV_per_atom": -0.954, "structure_is_from": "the Materials Project"}], "energy_above_that_mixture_meV_per_atom": 36}, "notes_on_the_results": {"notes": ["Through its 6 Br, Tl shares edges with 2 Tl. That count leaves out Cs and K.", "No moments survive from a start with parallel spins.", "The band gap is indirect, from the zone-boundary point k = (0.5, 0.5, −0.5) to the zone-boundary point k = (1, 0, −0.5). The least direct gap lies at the zone-boundary point k = (1, 0, −0.5). Here k is in the reciprocal axes of the conventional cell."], "on_the_method": {"known_error": "On compounds with a large volume per atom in our tests, it missed measured formation enthalpies by 0.06 eV per atom and volumes by 1.7% on average. Its competing phases and elements may have used any of our builds. Put on one zero, their energies agreed within 0.13 meV per atom in nine of ten, but about one magnetic run in fifty ended in another state."}}, "run_times": {"relaxation_and_ground_state": ["The learned potential PET-MAD, first guess at the structure, which DFT may not use (12 atoms): 8 s on 4 vCPUs (AMD EPYC).", "Our DFT code, r²SCAN+rVV10 single point, 2 runs (12 atoms): 9 s (15 k-points) and 19 s (24 k-points, spin-polarised) on 4 vCPUs (Intel Xeon).", "Our DFT code, r²SCAN+rVV10 relaxation, 2 runs (12 atoms): 10 s (96 k-points, 2 steps) and 18 s (24 k-points, 6 steps) on 16 vCPUs (Intel Xeon).", "Our DFT code, r²SCAN+rVV10 single point with band energies, 2 runs (12 atoms, 24 k-points): 7 s (bands at 75 k-points) and 9 s (bands at 52 k-points) on 16 vCPUs.", "Our DFT code, r²SCAN+rVV10 single point with band energies (12 atoms, 24 k-points, bands at 15 k-points): 10 s on 4 vCPUs (Intel Xeon).", "Our DFT code, r²SCAN+rVV10+SOC single point with band energies, 2 runs (12 atoms, 15 k-points): 11 s (bands at 10 k-points) and 15 s (with a search for the band edges over many further k-points) on 16 vCPUs (Intel Xeon).", "Together these used 22 vCPU-minutes."]}}